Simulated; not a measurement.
{"material": "amorphous SiO₂/largely crystalline HfO₂ with an oxide layer of 75% Tc and 25% Ba", "family": "dipole layers between amorphous silica and largely crystalline hafnia", "design": {"dopant": "Tc", "codopant": "Ba", "share": 25}, "added_cations_1e14_per_cm2": {"Ba": 1.81, "Tc": 5.44}, "method": "Learned potentials made this structure. NEP89 quenched the two films, and PET-MAD relaxed them, and then, with every mass set to 25 u, melted the middle of the stack at 5000 K, held it at 3200 K for 4.5 ps, cooled it to 1400 K in 9 ps and then to 100 K, and relaxed it. r²SCAN at 500 eV (PAW, Γ point, dipole correction) then relaxed it for up to 12 steps, towards 0.12 eV/Å. Atoms tagged 0 stayed where the potentials put them, and those tagged 2 moved as one body. The undoped stacks' and crystalline oxides' values were calculated beforehand in the DFT code, with the same PAW files. A threshold shift is the vacuum step of a blank, which is the same stack with a layer of HfO₂, less this stack's. In trials with Tc alone, no chain of bonds joined the silica to the hafnia in 8 of 11 cells. The shift of such a cell is that of two separate faces with the oxide between them, and not of a bonded gate stack.", "check_against_measurements": "This method missed its check: for six elements, differences between mean shifts were 0.32 V off, where 0.25 was allowed and predicting no change gives 0.44. That supports a large change's direction, and not its size. The other quantities are unchecked. No measured shift was compared for Ba. No measured shift was compared for Tc.", "limits": "There is no silicon channel, gate metal or fixed charge, and the layer was put at the interface by hand. The potentials have no explicit long-range electrostatics. PET-MAD's energies favour large dipoles more than r²SCAN's do, so it probably exaggerates differences between layers. The slab's free faces can set its gap. The melt's height is fixed by an assumed volume for each oxide, which the added thickness mostly repeats.", "note": "This is one small glass. Its step scatters from glass to glass by 0.6 to 1.2 V, depending on the layer, so only the mean of many is a prediction. A state's shares are as the DFT code divides it among the atoms, and another division would give other shares.", "zero_of_the_shifts": "The blank only adds HfO₂ to HfO₂, which should shift nothing, yet its vacuum step lies 0.26 ± 0.05 V from that of the stack with no layer, for an unknown cause. So the zero of these shifts is unsure by about that much, and those from the blank were mostly more negative than the measured ones.", "left_out_of_the_mean_because": "the gap was under 0.2 eV", "r2SCAN": {"vacuum_step_hafnia_less_silica_eV": 0.292, "slab_gap_eV": 0.023, "highest_filled_state_shares": {"Si": 0.0, "O": 0.95, "Hf": 0.05, "Tc": 0.0, "Ba": 0.0}, "lowest_empty_state_shares": {"Si": 0.01, "O": 0.45, "Hf": 0.0, "Tc": 0.53, "Ba": 0.0}, "threshold_shift_V": -2.133, "largest_force_left_eV_per_angstrom": 0.101, "dopants": {"Ba": {"effective_coordination_number": 6.22, "oxygen_bond_angstrom": 2.715, "share_of_its_oxygens_on_Si": 0.36, "share_of_its_oxygens_on_Hf": 0.29}, "Tc": {"effective_coordination_number": 4.09, "oxygen_bond_angstrom": 1.741, "share_of_its_oxygens_on_Si": 0.08, "share_of_its_oxygens_on_Hf": 0.46}}, "Si_O_Si_bridges": 46, "oxygens_on_one_Si": 4, "O_O_bonds": 0}, "structure_from_the_learned_potentials": {"cell_angstrom": [10.5, 10.5, 32.0], "elements": "Si O O O O Si Si O O O Si O Si O O Si Si O Si Si O O O O O O O Si O O Si O O O O O O O Si O Si Si O O Si O Si O O O O Si O O O O Si O O O Si O O Si O O Si O O Si Si Si O O O O Hf O O Hf Hf O O O O O Hf O O O O O Hf O O O Hf O O O O O O Hf O O Hf Hf Hf O O O O O Hf O O Hf Hf Hf O O Hf O O Hf O O O O Hf Hf O O Hf O Hf O Hf Hf O Hf Hf O O O O O O O Tc O O Tc O Ba O O O O O O O O Ba O Tc Tc O O O Tc O O Tc", "tags": "1111101001001000110101010100110100111100100110101001001000011110010110111121112112111211121211222122111121221212211111122222212121221122221222221111111111111111111111111111111", "positions_angstrom": [[8.167, 4.703, 11.588], [6.995, 7.882, 12.327], [2.211, 8.36, 11.372], [8.579, 9.822, 12.614], [6.608, 4.837, 11.488], [1.683, 9.349, 6.064], [9.185, 6.856, 9.75], [3.358, 4.165, 8.659], [4.925, 0.256, 5.821], [8.83, 8.219, 10.571], [9.61, 0.079, 6.248], [5.833, 0.377, 8.288], [3.36, 2.0, 11.608], [0.012, 7.313, 8.94], [5.95, 8.423, 5.492], [5.747, 9.278, 8.558], [8.291, 2.015, 10.17], [2.414, 3.233, 12.131], [7.364, 8.308, 6.336], [6.162, 1.309, 12.274], [2.105, 6.207, 7.907], [0.577, 5.06, 12.905], [8.967, 1.576, 6.07], [7.072, 2.101, 16.211], [4.511, 8.769, 7.612], [5.669, 8.946, 10.13], [7.072, 8.589, 7.919], [4.584, 9.181, 6.018], [9.405, 0.899, 10.601], [2.885, 0.484, 11.928], [1.116, 0.447, 8.369], [4.789, 2.207, 12.359], [8.209, 4.13, 6.76], [3.106, 8.949, 5.34], [9.519, 7.338, 13.113], [2.959, 5.858, 12.371], [6.884, 1.52, 10.844], [5.755, 10.249, 12.423], [8.014, 2.541, 6.992], [8.266, 6.064, 8.66], [8.564, 8.251, 12.187], [0.682, 6.831, 7.535], [0.907, 7.991, 6.457], [0.544, 10.113, 12.271], [5.779, 8.779, 11.747], [1.533, 2.036, 8.354], [9.667, 0.409, 12.122], [8.243, 2.182, 8.564], [1.569, 5.022, 10.354], [2.145, 10.183, 7.376], [6.48, 2.259, 6.584], [1.813, 9.925, 11.315], [10.131, 0.107, 7.805], [10.202, 5.732, 6.879], [7.0, 1.912, 13.541], [7.892, 6.78, 6.167], [8.597, 5.654, 7.111], [3.987, 2.076, 7.394], [8.492, 9.428, 5.928], [9.223, 5.783, 10.944], [1.81, 4.749, 11.949], [3.632, 6.575, 9.99], [8.76, 3.345, 10.922], [5.31, 1.259, 7.025], [0.48, 10.253, 5.37], [3.57, 2.019, 10.018], [3.064, 2.584, 8.592], [1.412, 10.33, 9.82], [4.551, 7.856, 12.228], [2.675, 5.5, 9.227], [3.317, 7.182, 11.468], [9.819, 5.806, 13.655], [7.856, 2.38, 22.516], [0.17, 0.222, 22.926], [1.927, 9.192, 24.846], [4.753, 6.912, 17.779], [8.754, 6.227, 22.424], [7.688, 8.608, 19.308], [8.926, 9.192, 24.844], [3.66, 9.234, 21.343], [4.044, 3.348, 20.121], [3.677, 8.866, 26.658], [3.998, 7.427, 22.113], [3.606, 5.166, 23.055], [4.285, 2.964, 15.968], [1.923, 1.219, 24.644], [0.478, 5.519, 17.008], [0.247, 5.512, 22.916], [0.217, 2.612, 22.84], [5.426, 3.94, 24.844], [1.941, 4.385, 16.184], [8.927, 3.944, 24.848], [5.371, 5.74, 22.21], [3.61, 10.468, 22.996], [3.676, 1.173, 26.598], [0.175, 6.425, 26.609], [3.678, 10.304, 25.128], [5.763, 3.144, 18.621], [7.177, 6.424, 26.604], [1.928, 3.943, 24.843], [6.841, 7.251, 21.947], [6.853, 10.454, 22.979], [4.078, 6.619, 15.059], [5.354, 1.809, 22.595], [0.179, 3.614, 26.658], [5.499, 3.599, 21.625], [5.426, 7.719, 26.234], [0.175, 10.306, 25.129], [7.243, 9.165, 21.552], [7.175, 3.614, 26.66], [4.486, 5.453, 20.325], [0.176, 8.867, 26.657], [8.924, 1.22, 24.648], [3.24, 4.415, 18.35], [3.108, 6.456, 19.127], [4.225, 1.462, 20.977], [1.722, 6.836, 17.635], [0.258, 9.427, 21.398], [0.388, 4.306, 20.46], [8.926, 7.72, 26.235], [8.928, 6.471, 24.65], [3.678, 6.423, 26.606], [5.426, 2.468, 26.234], [5.424, 1.219, 24.648], [0.176, 1.173, 26.601], [2.266, 1.569, 22.451], [7.174, 8.865, 26.659], [1.889, 0.086, 20.842], [5.424, 6.467, 24.651], [8.917, 0.152, 21.209], [8.926, 2.468, 26.234], [1.925, 7.721, 26.238], [9.333, 6.58, 18.113], [1.707, 5.915, 20.56], [0.177, 5.058, 25.135], [5.427, 9.19, 24.842], [3.677, 5.057, 25.133], [7.177, 1.172, 26.605], [2.109, 6.415, 22.556], [7.177, 5.056, 25.132], [1.925, 6.471, 24.653], [1.926, 2.468, 26.23], [7.178, 10.306, 25.131], [3.676, 3.614, 26.658], [10.474, 9.006, 19.257], [3.839, 9.134, 16.296], [8.321, 3.844, 17.966], [1.617, 8.309, 22.197], [2.14, 3.172, 20.98], [9.008, 8.984, 16.915], [2.91, 3.06, 16.964], [8.531, 4.874, 13.221], [0.409, 4.268, 18.534], [4.754, 7.683, 16.216], [3.316, 2.06, 18.451], [2.161, 10.244, 18.113], [9.772, 2.413, 20.583], [7.191, 5.086, 23.052], [8.978, 0.412, 15.4], [6.336, 8.031, 15.748], [3.116, 8.385, 19.558], [9.229, 8.118, 21.778], [9.175, 5.212, 20.812], [3.697, 2.556, 23.294], [5.48, 4.762, 13.655], [5.512, 9.515, 20.749], [9.105, 8.266, 18.415], [6.835, 3.468, 17.3], [1.806, 1.828, 16.456], [9.605, 1.679, 13.13], [6.355, 4.812, 16.353], [9.36, 1.713, 22.156], [10.092, 5.885, 15.227], [9.317, 3.164, 15.368], [8.55, 1.843, 14.68]]}, "structure_after_r2SCAN": {"cell_angstrom": [10.5, 10.5, 32.0], "elements": "Si O O O O Si Si O O O Si O Si O O Si Si O Si Si O O O O O O O Si O O Si O O O O O O O Si O Si Si O O Si O Si O O O O Si O O O O Si O O O Si O O Si O O Si O O Si Si Si O O O O Hf O O Hf Hf O O O O O Hf O O O O O Hf O O O Hf O O O O O O Hf O O Hf Hf Hf O O O O O Hf O O Hf Hf Hf O O Hf O O Hf O O O O Hf Hf O O Hf O Hf O Hf Hf O Hf Hf O O O O O O O Tc O O Tc O Ba O O O O O O O O Ba O Tc Tc O O O Tc O O Tc", "tags": "1111101001001000110101010100110100111100100110101001001000011110010110111121112112111211121211222122111121221212211111122222212121221122221222221111111111111111111111111111111", "positions_angstrom": [[8.12, 4.676, 11.521], [6.949, 7.851, 12.313], [2.19, 8.347, 11.322], [8.541, 9.782, 12.621], [6.571, 4.836, 11.363], [1.683, 9.349, 6.064], [9.185, 6.842, 9.75], [3.358, 4.165, 8.659], [4.925, 0.256, 5.821], [8.803, 8.19, 10.573], [9.61, 0.079, 6.248], [5.833, 0.377, 8.288], [3.327, 1.989, 11.6], [0.012, 7.313, 8.94], [5.95, 8.423, 5.492], [5.747, 9.278, 8.558], [8.258, 1.98, 10.161], [2.391, 3.233, 12.102], [7.364, 8.308, 6.336], [6.133, 1.294, 12.232], [2.105, 6.207, 7.907], [0.51, 5.01, 12.87], [8.967, 1.576, 6.07], [7.054, 2.252, 15.999], [4.511, 8.769, 7.612], [5.653, 8.94, 10.123], [7.072, 8.589, 7.919], [4.584, 9.181, 6.018], [9.356, 0.853, 10.605], [2.832, 0.483, 11.933], [1.116, 0.447, 8.369], [4.764, 2.19, 12.331], [8.209, 4.13, 6.76], [3.106, 8.949, 5.34], [9.47, 7.284, 13.083], [2.893, 5.864, 12.366], [6.831, 1.488, 10.785], [5.729, 10.237, 12.41], [8.014, 2.541, 6.992], [8.266, 6.064, 8.66], [8.518, 8.214, 12.186], [0.682, 6.831, 7.535], [0.907, 7.991, 6.457], [0.504, 10.03, 12.249], [5.748, 8.767, 11.738], [1.533, 2.036, 8.354], [9.64, 0.345, 12.114], [8.243, 2.182, 8.564], [1.547, 5.027, 10.333], [2.145, 10.183, 7.376], [6.48, 2.259, 6.584], [1.786, 9.907, 11.306], [10.131, 0.107, 7.805], [10.202, 5.732, 6.879], [7.032, 1.92, 13.434], [7.892, 6.78, 6.167], [8.597, 5.654, 7.111], [3.987, 2.076, 7.394], [8.492, 9.428, 5.928], [9.22, 5.739, 10.914], [1.762, 4.742, 11.933], [3.641, 6.553, 9.998], [8.731, 3.298, 10.921], [5.31, 1.259, 7.025], [0.48, 10.253, 5.37], [3.555, 1.997, 10.012], [3.064, 2.584, 8.592], [1.392, 10.334, 9.817], [4.509, 7.863, 12.216], [2.675, 5.5, 9.227], [3.286, 7.172, 11.463], [9.734, 5.742, 13.612], [7.703, 2.169, 22.172], [0.062, 0.037, 22.567], [1.799, 8.956, 24.48], [4.73, 6.904, 17.63], [8.619, 6.046, 22.056], [7.613, 8.568, 18.825], [8.797, 8.956, 24.479], [3.564, 9.072, 20.982], [3.914, 3.17, 19.831], [3.549, 8.63, 26.293], [3.863, 7.245, 21.732], [3.478, 4.97, 22.694], [4.328, 3.028, 15.657], [1.794, 0.984, 24.279], [0.399, 5.264, 16.878], [0.139, 5.27, 22.495], [0.068, 2.436, 22.563], [5.298, 3.705, 24.479], [1.864, 4.248, 15.884], [8.799, 3.708, 24.482], [5.258, 5.548, 21.895], [3.496, 10.28, 22.639], [3.547, 0.938, 26.233], [0.047, 6.19, 26.244], [3.549, 10.069, 24.762], [5.766, 3.161, 18.415], [7.048, 6.188, 26.238], [1.799, 3.708, 24.477], [6.725, 7.073, 21.619], [6.694, 10.209, 22.587], [4.151, 6.694, 14.892], [5.272, 1.583, 22.248], [0.05, 3.378, 26.292], [5.36, 3.404, 21.335], [5.298, 7.484, 25.869], [0.047, 10.071, 24.763], [7.112, 8.959, 21.137], [7.046, 3.379, 26.294], [4.399, 5.26, 20.008], [0.047, 8.632, 26.292], [8.796, 0.985, 24.282], [3.181, 4.292, 18.035], [3.012, 6.322, 18.877], [4.175, 1.25, 20.606], [1.634, 6.614, 17.399], [0.145, 9.244, 21.029], [0.262, 4.127, 20.323], [8.797, 7.485, 25.87], [8.799, 6.236, 24.285], [3.549, 6.188, 26.241], [5.297, 2.233, 25.868], [5.295, 0.984, 24.282], [0.047, 0.938, 26.235], [2.113, 1.363, 22.133], [7.046, 8.63, 26.293], [1.772, -0.057, 20.513], [5.296, 6.232, 24.285], [8.762, -0.042, 20.916], [8.798, 2.233, 25.868], [1.797, 7.486, 25.873], [9.333, 6.448, 18.024], [1.605, 5.726, 20.259], [0.048, 4.823, 24.77], [5.299, 8.955, 24.477], [3.549, 4.822, 24.768], [7.048, 0.937, 26.24], [2.004, 6.266, 22.226], [7.048, 4.82, 24.767], [1.796, 6.236, 24.288], [1.798, 2.233, 25.865], [7.049, 10.071, 24.766], [3.548, 3.379, 26.293], [10.391, 8.995, 18.873], [3.966, 9.177, 16.164], [8.291, 3.995, 17.743], [1.477, 8.148, 21.866], [2.043, 2.968, 20.708], [9.093, 8.651, 16.465], [2.92, 2.978, 16.628], [8.448, 4.819, 13.157], [0.356, 4.005, 18.375], [4.837, 7.703, 16.094], [3.371, 1.946, 18.088], [2.098, 10.207, 17.816], [9.659, 2.213, 20.278], [7.078, 4.891, 22.691], [8.806, 0.374, 15.393], [6.447, 8.01, 15.698], [2.926, 8.261, 19.231], [9.118, 7.903, 21.279], [8.991, 4.974, 20.482], [3.583, 2.334, 22.952], [5.415, 4.752, 13.564], [5.398, 9.265, 20.299], [9.079, 8.143, 18.052], [6.793, 3.605, 17.118], [1.92, 1.691, 16.048], [9.649, 1.598, 13.152], [6.271, 4.958, 16.215], [9.232, 1.509, 21.834], [9.93, 5.784, 15.18], [9.444, 3.056, 15.335], [8.538, 1.824, 14.642]]}, "run_times": ["melt and quench of 2 cells with the learned potential PET-MAD, 64 runs (175 atoms): 2,248 to 10,662 s each on 4 vCPUs (AMD EPYC, Intel Xeon).", "r²SCAN relaxation, 127 runs (175 atoms): 218 to 2,602 s each on 16 vCPUs (AMD EPYC, Intel Xeon).", "HSE06 single point, 2 runs (175 atoms): 895 to 1,028 s each on 16 vCPUs (AMD EPYC)."]}